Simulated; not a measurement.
{"formula": "SrCa2IrO6", "space_group": "P2_1/c", "property": "Bader charges", "method": {"name": "r²SCAN, with Bader's analysis of the density", "program": "our DFT code", "known_error": "In our tests on over 100 crystals, our DFT code's and VASP's mean charges of an element differed by 0.01 e in the median, and by about 0.3 e at most, in perchlorates, where our DFT code's match a calculation with all the electrons."}, "notes": ["A Bader charge is not an oxidation state: in a salt it's usually smaller, and in an alloy it also counts how the atoms share the space.", "Our own script averages the atoms' charges, and gives any maximum of the density on a bond between two like atoms of a non-metal or metalloid to those atoms.", "The values leave out spin–orbit coupling.", "The remaining notes are on the crystal's structure and ground state.", "With spin–orbit coupling a gap in r²SCAN is usually too narrow, so it needn't be nearer the real one than the gap without.", "The magnetic orders were compared without spin–orbit coupling, which is strong on Ir, and can change which is lowest.", "r²SCAN can choose the wrong magnetic order, or give one to a crystal that really has none."], "caution": "The crystal's structure or ground state is in some doubt; see the notes after the results.", "values": {"mean_charges_e": {"Sr": 1.6, "Ca": 1.6, "Ir": 2.31, "O": -1.18}, "mean_basin_volumes_Å3": {"Sr": 16.3, "Ca": 12.2, "Ir": 10.6, "O": 14.2}}, "structure": {"cell": {"a": 5.574, "b": 6.012, "c": 9.799, "beta": 123.74}, "sites": [["Sr", "2a", 0, 0, 0], ["Ca", "4e", 0.2175, 0.0495, 0.7293], ["Ir", "2d", 0.5, 0, 0.5], ["O", "4e", 0.1735, 0.1617, 0.4637], ["O", "4e", 0.2518, 0.7393, 0.4052], ["O", "4e", 0.4095, 0.0891, 0.2856]], "relaxed_in": "r²SCAN", "starting_structure": "a calculated one from the Alexandria database"}, "ground_state": {"method": "r²SCAN", "program": "our DFT code", "energy_above_hull_meV_per_atom": 72, "magnetic_order": "antiferromagnetic"}, "notes_on_the_results": {"notes": ["The remaining notes are on the crystal's structure and ground state.", "The ground state's band edges weren't searched for again with spin–orbit coupling, so its gap with that may be too wide.", "Without a U, the gap in r²SCAN of a compound with moments on an open d shell can be several times too narrow."]}, "run_times": {"this_property": ["Our DFT code, r²SCAN single point with Bader charges (40 atoms, 72 k-points, spin-polarised): 81 s on 16 vCPUs (AMD EPYC)."]}}